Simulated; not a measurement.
{"formula": "KZnGaF6", "space_group": "Imma", "property": "Bader charges", "method": {"name": "r²SCAN, with Bader's analysis of the density", "program": "our DFT code", "known_error": "In our tests on over 100 crystals, our DFT code's and VASP's mean charges of an element differed by 0.01 e in the median, and by about 0.3 e at most, in perchlorates, where our DFT code's match a calculation with all the electrons."}, "notes": ["A Bader charge is not an oxidation state: in a salt it's usually smaller, and in an alloy it also counts how the atoms share the space.", "Our own script averages the atoms' charges, and gives any maximum of the density on a bond between two like atoms of a non-metal or metalloid to those atoms.", "The remaining notes are on the crystal's structure and ground state.", "The gap of a halide in r²SCAN is typically 25 to 35% too narrow, by our tests."], "structure": {"cell": {"a": 7.083, "b": 7.294, "c": 10.282}, "sites": [["K", "4e", 0, 0.25, 0.5972], ["Zn", "4c", 0.25, 0.25, 0.25], ["Ga", "4a", 0, 0, 0], ["F", "4e", 0, 0.25, 0.332], ["F", "4e", 0, 0.25, 0.9442], ["F", "16j", 0.1908, 0.0424, 0.1222]], "relaxed_in": "r²SCAN", "starting_structure": "a calculated one from the Alexandria database"}, "values": {"mean_charges_e": {"K": 0.94, "Zn": 1.53, "Ga": 2.21, "F": -0.78}, "mean_basin_volumes_Å3": {"K": 24.2, "Zn": 8.5, "Ga": 6.3, "F": 15.2}}, "ground_state": {"method": "r²SCAN", "program": "our DFT code", "energy_above_hull_meV_per_atom": 22, "magnetic_order": "none"}, "notes_on_the_results": {"notes": ["The basins leave out 2% of the cell, where the density is under 0.001 electrons per bohr³."]}, "run_times": {"this_property": ["Our DFT code, r²SCAN single point with Bader charges (18 atoms, 144 k-points): 44 s on 4 vCPUs (Intel Xeon)."]}}